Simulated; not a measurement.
{"title": "The residual resistivity of RhSi (MnP type) with O between the sites, 12.0 for each 100 of all its sites", "composition, at.%": {"Si": 44.6, "Rh": 44.6, "O": 10.7}, "the perfect crystal": "RhSi (MnP type), Pnma (62)", "series": ["The residual resistivity of RhSi (MnP type) with O between the sites", "The residual resistivity of RhSi (MnP type) with defects, about 12 for each 100 of all the crystal's sites", "The residual resistivity of conductors with O between the sites, about 12 for each 100 of all the crystal's sites"], "method": "The Kubo–Greenwood formula, summed by our own script on the levels and velocities of plane-wave PAW DFT in VASP 6.6.1, in r²SCAN, PBEsol and LDA, all on structures that PBEsol relaxed at 520 eV on 2×2×2 k-points. Each method has one self-consistent run on each cell, on 8 other inequivalent k-points, at 400 eV, with a Gaussian smearing of 0.1 eV and the PBE PAW datasets O, Si and Rh. The runs have no spin, and no moments were tried. A periodic cell conducts perfectly by itself, so each one's conductivity, as a mean over directions, was summed with an added scattering rate η of 0.1 to 0.5 eV (a Lorentzian's half width), and fitted to 1/(ρ + aη) + cη. The result is the cells' mean ρ, and the extrapolation is our own. The atoms are at rest, so it leaves out phonons, as well as grain boundaries, surfaces, spin–orbit coupling and localisation beyond the cell.", "structures found by": "Three supercells of different shapes each had 100 Si and 100 Rh sites. In each, 24 O atoms were put at random, but at least 2.45 Å apart, on images of one place. That place is the lowest that the learned potential PET-MAD found for a lone one, by relaxing it from 8 holes and points between neighbours. Each guest's neighbours began displaced as the lone one's are, some by over 0.6 Å. Each cell was shaken and relaxed on PET-MAD, and PBEsol then relaxed its atoms and its cell. The disorder is frozen in, and wasn't annealed. We didn't calculate whether the crystal would hold so much, or would hold it in this form, so a real film may instead have other defects, clusters or a second phase.", "our tests": "We compared about 680 of our results with about 3 defects for each 100 sites, in PBEsol, with the dilute limit by another method and program, which they needn't match exactly. In hosts with ample carriers, about 530 defects with no spin gave a median of 0.99 times that limit, with four fifths between 0.78 and 1.22 times, and all between 0.3 and 2.5. Another 70 weak scatterers, whose limit is under 5 µΩ·cm, gave 0.8 to 2.3 times, and 34 that were run with spin 0.2 to 1.9. In semimetals and other hosts with few carriers, 46 gave 0.1 to 3.3 times. That leaves out the cases that we call unresolved and ten whose guests lay in another place, and no larger amount was compared. The functionals share these errors, so their spread is no bound on them.", "lab check": "This method narrowly passed its lab check on crystals. r²SCAN (or PBEsol, for three with moments) was off by a factor of 1.32 on average, where our limit for passing is 1.35, against the measured residual resistivities of 21 crystals with 2 to 26% of vacancies or solutes. It gave 0.6 to 1.3 times the measured value, but 3.5 times for one nitride whose perfect crystal is unstable. It put in the right order all ten pairs that differ only in amount, and whose measured values differ by over 20%. None had interstitials or exchanged atoms, and none was of NiAl, TiN, Ru, Mo, Rh or Ir.", "doubts": ["Some of these results are doubtful; see the notes after them."], "results": {"r²SCAN": {"the residual resistivity, in µΩ·cm": 320, "the same from each cell alone, µΩ·cm": [306, 309, 344], "the same from η of 0.2 to 0.6 eV, µΩ·cm": 321, "the same for the perfect crystal, which should give zero, µΩ·cm": 27.4, "states at the Fermi level, per eV and atom": 0.3, "the perfect crystal's states there": 0.26}, "PBEsol": {"the residual resistivity, in µΩ·cm": 303, "the same from each cell alone, µΩ·cm": [296, 290, 324], "the same from η of 0.2 to 0.6 eV, µΩ·cm": 305, "the same for the perfect crystal, which should give zero, µΩ·cm": 32.6, "states at the Fermi level, per eV and atom": 0.33, "the perfect crystal's states there": 0.28}, "LDA": {"the residual resistivity, in µΩ·cm": 300, "the same from each cell alone, µΩ·cm": [294, 286, 320], "the same from η of 0.2 to 0.6 eV, µΩ·cm": 302, "the same for the perfect crystal, which should give zero, µΩ·cm": 32.6, "states at the Fermi level, per eV and atom": 0.33, "the perfect crystal's states there": 0.28}}, "the methods' range, as % of their mean": 7, "the resistivity over the number of defects for each 100 of all the sites, µΩ·cm": {"r²SCAN": 27, "PBEsol": 25, "LDA": 25}, "each element's rough share of the states at the Fermi level within the atoms' spheres, in r²SCAN, %": {"Si": 11, "Rh": 85, "O": 4}, "the relaxed cells, in PBEsol": {"density, g/cm³": 7.59, "the perfect crystal's density, g/cm³": 8.05, "swelling over the perfect crystal with as many sites, % by volume (unsure by 0.5 points or more)": 9.2, "a guest's mean number of host atoms within 1.25 times its distance from the second nearest": {"Si": 2.7, "Rh": 0.9}, "the largest principal strain of any cell against the perfect crystal, at equal volumes, % (unsure by up to 2 points)": 4.0, "rms move of the atoms from their sites, Å": 0.36, "shortest and typical distance from an atom of the first element to the nearest of the second, Å": {"O–O": [2.34, 3.32], "O–Rh": [2.02, 2.13], "O–Si": [1.66, 1.76], "Rh–Rh": [2.61, 2.82], "Rh–Si": [2.23, 2.34], "Si–Si": [2.57, 2.73]}}, "the first cell": {"vectors, Å": [[-5.51, 12.43, -0.072], [-11.219, -6.267, -6.86], [-5.521, -3.186, 13.621]], "atoms, Å": [["O", -13.93, -3.96, -0.35], ["O", -11.04, 3.86, -3.73], ["O", -10.94, 2.32, 3.57], ["O", -2.65, 2.4, -0.48], ["O", -5.6, -0.82, 10.64], ["O", -8.43, 0.83, 6.88], ["O", -16.72, 3.81, -3.74], ["O", -11.33, -2.6, 9.55], ["O", -16.67, -2.47, 3.15], ["O", -13.88, 5.43, 6.51], ["O", -11.26, -6.11, -3.52], ["O", -13.34, -1.98, 7.14], ["O", -8.25, 3.52, 7.02], ["O", -11.53, -0.28, -3.07], ["O", -8.41, 10.21, 7.03], ["O", -5.83, -3.27, 10.4], ["O", -11.01, -3.94, 3.7], ["O", -5.24, 4.21, 3.05], ["O", -13.64, 0.51, 7.31], ["O", -11.06, 6.93, 3.17], ["O", -13.82, -6.93, 6.54], ["O", -10.97, 6.4, -3.82], ["O", -11.12, 3.79, 10.06], ["O", -8.33, 3.28, 0.46], ["Si", -7.32, -2.51, -0.37], ["Si", -15.42, -3.87, 7.6], ["Si", -10.24, -2.64, -2.95], ["Si", -12.36, -3.99, 10.01], ["Si", -7.32, 0.49, -0.43], ["Si", -14.76, -0.81, 7.03], ["Si", -10.22, 0.75, -2.8], ["Si", -12.12, -0.98, 10.03], ["Si", -12.67, 0.75, 5.93], ["Si", -14.92, 2.24, 0.33], ["Si", -15.64, 0.75, 3.59], ["Si", -12.05, 2.27, 2.22], ["Si", -7.16, 3.71, -0.77], ["Si", -15.0, 2.37, 6.88], ["Si", -9.75, 3.83, -2.44], ["Si", -12.11, 2.32, 9.99], ["Si", -12.9, 3.81, 6.38], ["Si", -14.9, 5.33, 0.45], ["Si", -15.6, 3.73, 3.5], ["Si", -12.1, 5.45, 2.87], ["Si", -7.12, 7.09, -0.36], ["Si", -14.97, 5.43, 7.87], ["Si", -9.89, 6.96, -2.68], ["Si", -12.66, 5.43, 9.4], ["Si", -12.59, 6.72, 6.12], ["Si", -9.47, -4.05, 0.34], ["Si", -10.07, -5.56, 3.62], ["Si", -12.18, 8.45, 3.04], ["Si", -7.22, 10.01, -0.47], ["Si", -9.52, -3.95, 7.16], ["Si", -10.3, -5.66, 10.62], ["Si", -6.61, -3.7, 8.96], ["Si", -7.44, -2.42, 6.21], ["Si", -9.43, -1.07, 0.29], ["Si", -10.15, -2.41, 3.45], ["Si", -6.61, -1.0, 2.92], ["Si", -1.72, 0.76, -0.37], ["Si", -9.37, -0.71, 6.72], ["Si", -9.77, -3.01, 10.33], ["Si", -6.95, -0.7, 9.46], ["Si", -7.38, 0.75, 5.45], ["Si", -9.36, 1.92, 0.28], ["Si", -9.83, 0.85, 3.72], ["Si", -6.89, 2.31, 2.22], ["Si", -7.18, 0.66, 13.45], ["Si", -9.44, 2.24, 7.48], ["Si", -10.15, 0.56, 10.87], ["Si", -6.51, 2.34, 10.05], ["Si", -6.84, 3.73, 5.91], ["Si", -9.29, 5.69, 0.37], ["Si", -9.97, 3.95, 3.55], ["Si", -6.37, 5.57, 3.16], ["Si", -18.31, -2.32, 6.12], ["Si", -9.29, 5.17, 7.17], ["Si", -9.7, 3.83, 11.04], ["Si", -17.67, -0.88, 3.04], ["Si", -7.34, 7.0, 6.44], ["Si", -9.36, 8.59, 0.24], ["Si", -9.98, 6.91, 4.54], ["Si", -6.52, 8.57, 2.96], ["Si", -18.45, 0.8, 6.28], ["Si", -9.66, 8.64, 7.53], ["Si", -10.03, 6.82, 10.53], ["Si", -17.8, 2.18, 2.93], ["Si", -18.29, 3.78, -0.86], ["Si", -3.89, -0.93, 0.34], ["Si", -4.48, -2.52, 3.76], ["Si", -6.73, 11.46, 2.84], ["Si", -18.31, 3.92, 6.06], ["Si", -3.9, -0.7, 6.87], ["Si", -4.47, -2.28, 10.72], ["Si", -17.65, 5.29, 2.8], ["Si", -12.94, -5.62, -0.47], ["Si", -4.03, 2.21, 0.68], ["Si", -4.65, 0.67, 3.62], ["Si", -12.76, -3.98, -4.31], ["Si", -13.11, -5.31, 6.78], ["Si", -15.01, -3.94, 1.03], ["Si", -15.75, -5.6, 3.68], ["Si", -12.58, -4.07, 2.63], ["Si", -12.96, -2.49, -0.24], ["Si", -3.67, 5.63, 0.38], ["Si", -4.43, 3.79, 4.47], ["Si", -12.19, -0.55, -4.6], ["Si", -12.72, -2.45, 5.61], ["Si", -14.94, -0.78, 0.33], ["Si", -15.41, -2.45, 4.44], ["Si", -12.07, -0.77, 2.83], ["Si", -12.85, 0.69, -0.48], ["Si", -14.94, 2.38, -6.56], ["Si", -15.52, 0.76, -3.04], ["Si", -12.18, 2.42, -3.88], ["Si", -12.8, 3.83, -0.41], ["Si", -20.5, 2.27, 7.02], ["Si", -15.41, 3.79, -2.6], ["Si", -12.21, 5.24, -3.92], ["Si", -12.83, 6.94, -0.51], ["Si", -14.98, -7.21, 7.85], ["Si", -15.41, 6.79, -2.73], ["Si", -12.58, 8.48, -4.18], ["Rh", -8.55, -2.05, -4.61], ["Rh", -8.48, -1.03, -1.92], ["Rh", -11.22, -2.59, -5.31], ["Rh", -5.61, -0.97, -1.34], ["Rh", -14.3, -2.32, 9.08], ["Rh", -8.35, 1.92, -2.01], ["Rh", -16.79, -1.89, 7.84], ["Rh", -5.62, 2.04, -1.23], ["Rh", -13.89, 0.75, 1.86], ["Rh", -13.9, 2.41, 4.72], ["Rh", -16.76, 0.67, 1.38], ["Rh", -10.99, 2.22, 5.72], ["Rh", -13.76, 0.64, 9.4], ["Rh", -8.17, 5.57, -1.88], ["Rh", -16.69, 0.99, 7.71], ["Rh", -5.42, 5.49, -1.22], ["Rh", -13.83, 3.76, 1.85], ["Rh", -13.79, 5.27, 4.33], ["Rh", -16.66, 3.66, 1.33], ["Rh", -10.98, 5.0, 5.47], ["Rh", -13.97, 3.46, 8.82], ["Rh", -8.3, 8.64, -2.15], ["Rh", -16.77, 3.87, 7.76], ["Rh", -10.95, 5.4, 12.33], ["Rh", -13.87, 6.97, 1.86], ["Rh", -8.29, -4.24, 4.85], ["Rh", -11.26, -5.58, 1.29], ["Rh", -11.0, 8.69, 5.61], ["Rh", -14.08, 7.42, 9.03], ["Rh", -8.32, -4.03, 11.89], ["Rh", -11.29, -5.57, 8.37], ["Rh", -11.03, 8.33, 12.21], ["Rh", -8.35, -2.55, 1.89], ["Rh", -8.39, -1.17, 4.47], ["Rh", -11.15, -2.49, 1.23], ["Rh", -5.63, -0.91, 5.17], ["Rh", -8.5, -2.19, 8.4], ["Rh", -8.6, -1.23, 11.07], ["Rh", -11.1, -1.99, 7.48], ["Rh", -16.54, -7.39, 5.89], ["Rh", -8.39, 0.43, 1.92], ["Rh", -8.06, 2.58, 4.16], ["Rh", -11.13, 0.44, 1.08], ["Rh", -5.4, 1.91, 5.55], ["Rh", -8.42, 1.08, 9.32], ["Rh", -8.14, 2.15, 11.82], ["Rh", -11.08, 0.74, 8.62], ["Rh", -16.62, -4.31, 5.57], ["Rh", -8.19, 4.48, 2.08], ["Rh", -8.18, 5.44, 4.72], ["Rh", -11.04, 4.21, 1.3], ["Rh", -5.46, 5.72, 5.55], ["Rh", -8.26, 3.93, 9.23], ["Rh", -19.4, -0.67, 4.71], ["Rh", -11.22, 3.79, 8.0], ["Rh", -16.57, -0.59, 5.36], ["Rh", -8.2, 7.22, 1.77], ["Rh", -8.19, 8.47, 4.57], ["Rh", -11.09, 7.13, 1.08], ["Rh", -16.61, 2.22, -1.27], ["Rh", -8.39, 6.87, 8.69], ["Rh", -19.5, 2.33, 4.76], ["Rh", -11.2, 6.71, 8.07], ["Rh", -16.69, 2.32, 5.12], ["Rh", -8.31, 9.99, 1.88], ["Rh", -2.82, -0.85, 4.6], ["Rh", -5.6, -2.51, 1.43], ["Rh", -16.56, 5.29, -1.12], ["Rh", -19.51, 3.6, 2.22], ["Rh", -13.89, -7.09, 4.44], ["Rh", -5.76, -1.84, 7.79], ["Rh", -16.59, 5.25, 4.98], ["Rh", -2.95, 0.5, 1.95], ["Rh", -14.01, -4.23, -2.47], ["Rh", -5.67, 0.49, 1.32], ["Rh", -11.12, -4.16, -1.31], ["Rh", -14.08, -5.91, 1.93], ["Rh", -13.91, -4.27, 4.68], ["Rh", -5.62, 1.0, 8.3], ["Rh", -11.25, -4.43, 5.73], ["Rh", -13.97, -2.01, -4.8], ["Rh", -13.91, -0.99, -1.82], ["Rh", -5.48, 3.95, 1.05], ["Rh", -11.24, -1.26, -1.3], ["Rh", -13.89, -2.15, 2.1], ["Rh", -13.86, -0.58, 4.42], ["Rh", -16.66, -2.27, 0.93], ["Rh", -11.06, -0.75, 5.01], ["Rh", -13.97, 0.98, -4.91], ["Rh", -13.79, 2.22, -2.11], ["Rh", -5.47, 7.07, 1.49], ["Rh", -11.09, 2.32, -1.2], ["Rh", -13.9, 3.84, -4.97], ["Rh", -13.72, 5.3, -2.07], ["Rh", -5.48, 10.25, 1.01], ["Rh", -10.99, 5.44, -1.19], ["Rh", -13.99, 6.63, -4.71], ["Rh", -8.31, -3.97, -2.08], ["Rh", -11.31, -5.56, -5.51], ["Rh", -11.06, 8.5, -1.37]]}, "notes_on_the_results": {"doubts": ["Above about 300 µΩ·cm, localisation and the functionals' too small gaps matter, so the true value may be far higher.", "The perfect crystal should give zero, but gives 33 µΩ·cm in PBEsol and 33 µΩ·cm in LDA, as the fit can take low transitions between a crystal's own bands for scattering. But these cells' spectrum in PBEsol is flat on average up to 0.3 eV, and each method's value is within 10% of what its lowest 0.05 eV gives with no fit, so the fit probably doesn't err so here.", "The perfect crystal has few or slow carriers, which so few k-points sample poorly, so with few or weak defects the value may be off severalfold.", "A cell changed its shape by 4%, which a film's surroundings might not allow."]}, "run_times": ["relaxations with the learned potential PET-MAD, and not DFT, 5 runs (57 to 224 atoms): 24 to 67 s each on 4 vCPUs (AMD EPYC, Intel Xeon).", "PBEsol relaxation, in VASP, 8 runs (200 to 224 atoms): 641 to 11,451 s each on 32 vCPUs (AMD EPYC, Intel Xeon).", "r²SCAN single point with optical matrix elements, in VASP, 6 runs (200 to 224 atoms): 1,548 to 3,791 s each on 32 vCPUs (AMD EPYC, Intel Xeon).", "PBEsol single point with optical matrix elements, in VASP, 6 runs (200 to 224 atoms): 780 to 2,959 s each on 32 vCPUs (AMD EPYC, Intel Xeon).", "LDA single point with optical matrix elements, in VASP, 6 runs (200 to 224 atoms): 818 to 2,587 s each on 32 vCPUs (AMD EPYC)."]}